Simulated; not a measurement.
{"formula": "GdNb6Cl18", "space_group": "R-3", "property": "relaxed structure and formation energy", "method": {"name": "r²SCAN+rVV10", "program": "dft"}, "notes": ["A learned potential took the relaxation's first steps, and DFT finished it. No distortion of lower symmetry was looked for, except any that an order of spins or orbitals brings, so the crystal may be unstable against one.", "The hull is built from a list of measured and predicted phases of these elements, in the same method. Most of those were relaxed by a learned potential and then loosely by DFT, which in a few left the potential's cell as it was.", "In our tests the cohesive energies of 22 transition metals missed by 0.4 eV per atom on average, and a compound carries its elements' errors in proportion.", "A label such as Cl1 counts that element's sites, in the structure's order.", "The formation energy is relative to ferromagnetic hcp Gd, bcc Nb and Cl₂ molecules.", "Our list of phases has no other structure of this formula, so none was compared.", "r²SCAN+rVV10 can choose the wrong magnetic order, or give one to a crystal that really has none."], "caution": "Some of these results are doubtful; see the notes after them.", "values": {"formation_energy_eV_per_atom": -1.793, "energy_above_hull_meV_per_atom": 7, "cohesive_energy_eV_per_atom": 4.53, "band_gap_eV": 0.24, "gap_is_direct": false, "least_direct_gap_eV": 1.02, "density_g_per_cm3": 3.57, "volume_Å3_per_atom": 25.15, "magnetic_order": "ferromagnetic", "kind_of_order_is_decided_in_this_method": false, "net_moment_μB_per_formula_unit": 8.0, "dimensions_of_bonding": 3, "is_polar": false, "nearest_neighbours_Å": {"Nb–Cl": 2.44, "Gd–Cl": 2.67}, "neighbours": {"Gd": "6 Cl at 2.67 Å [GdCl₆ octahedron]", "Nb": "5 Cl (4 at 2.44 and 1 at 2.62 Å) and 4 Nb at 2.95 Å", "Cl1": "1 Nb at 2.62 Å and 1 Gd at 2.67 Å", "Cl2": "2 Nb at 2.44 Å (74° apart)", "Cl3": "2 Nb at 2.44 Å (74° apart)"}, "lowest_mixture_of_other_formulas": [{"formula": "Nb3Cl8", "space_group": "P-3m1", "share_of_atoms": 0.44, "formation_energy_eV_per_atom": -1.655, "structure_is_from": "the Materials Project"}, {"formula": "Nb3Cl7", "space_group": "Cmce", "share_of_atoms": 0.4, "formation_energy_eV_per_atom": -1.604, "structure_is_from": "the Materials Project"}, {"formula": "GdCl3", "space_group": "P6_3/m", "share_of_atoms": 0.16, "formation_energy_eV_per_atom": -2.69, "structure_is_from": "the Materials Project"}], "energy_above_that_mixture_meV_per_atom": 7}, "structure": {"cell": {"a": 9.257, "c": 25.424}, "sites": [["Gd", "3a", 0, 0, 0], ["Nb", "18f", 0.0391, 0.2002, 0.5474], ["Cl", "18f", 0.0363, 0.2525, 0.9397], ["Cl", "18f", 0.0451, 0.2321, 0.3902], ["Cl", "18f", 0.0578, 0.2472, 0.1672]], "relaxed_in": "r²SCAN+rVV10", "before_relaxation": {"source": "a guess, made by putting other elements into another crystal's structure, and relaxing or resizing it with learned potentials", "space_group": "R-3", "cell": {"a": 9.576, "c": 25.726}, "sites": [["Gd", "3a", 0, 0, 0], ["Nb", "18f", 0.0445, 0.1956, 0.5468], ["Cl", "18f", 0.0155, 0.2374, 0.9397], ["Cl", "18f", 0.0516, 0.2285, 0.391], ["Cl", "18f", 0.0547, 0.2617, 0.167]]}}, "notes_on_the_results": {"notes": ["Another state ties with parallel spins, which are shown by convention.", "Through its 6 Cl, Gd shares corners with 6 Nb. Through its 5 Cl, Nb shares corners with 1 Gd and 4 Nb (Nb–Cl–Nb 74°).", "The magnetic order is undecided, since the lowest states are too close to rank with confidence. The spins lie 9.3 Å or more apart and hardly couple, so they would be paramagnetic at all but the lowest temperatures.", "The band gap runs from the top of the valence bands at the zone-boundary point k = (0, 0, 1.5) in the majority spin to the bottom of the conduction bands at Γ in the other. The least direct gap within one spin lies at the zone-boundary point k = (0, 0, 1.5). Here k is in the reciprocal axes of the conventional cell.", "In r²SCAN+rVV10, a gap as narrow as this crystal's is often half the real one, or less."], "on_the_method": {"known_error": "On compounds with a large volume per atom in our tests, it missed measured formation enthalpies by 0.06 eV per atom and volumes by 1.7% on average. Its competing phases and elements may have used any of our builds. Put on one zero, their energies agreed within 0.13 meV per atom in nine of ten, but about one magnetic run in fifty ended in another state."}}, "run_times": {"relaxation_and_ground_state": ["The learned potential PET-OMat, first guess at the structure, which DFT may not use (25 atoms): 14 s on 4 vCPUs (AMD EPYC).", "r²SCAN+rVV10 single point, 9 runs (spin-polarised): from 10 s (25 atoms, 50 k-points, light settings) to 2.0 min (50 atoms, 32 k-points, light settings) on 16 vCPUs (Intel Xeon), summing to 7.2 min.", "r²SCAN+rVV10 relaxation (25 atoms, 3×3×3 k-mesh, spin-polarised, 6 steps): 19 s on 16 vCPUs (Intel Xeon).", "r²SCAN+rVV10 single point with band energies, 2 runs (25 atoms, 4×4×4 k-mesh, spin-polarised): 29 s (bands at 14 k-points) and 40 s (bands at 40 k-points) on 16 vCPUs (Intel Xeon).", "Together these used 2.3 vCPU-hours."]}}